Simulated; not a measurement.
{"formula": "TlPrTe2", "space_group": "R-3m", "property": "surface energy and band edges", "of": {"face": "(1 0 -1 10)", "termination": "Te, with TlPr at 0.86 Å beneath it as cut"}, "method": {"name": "r²SCAN+rVV10 on a slab, with HSE06 for the band edges that are marked so", "program": "our DFT code", "known_error": "In our tests on ten faces, ionisation energies were on average 0.4 eV off in HSE06 and 0.8 in r²SCAN, and up to 1.1 and 1.7 too low (MgO), and seven faces' affinities 0.3 and 0.4 eV off on average, and up to 0.9 and 1.2; the surface energy is untested."}, "notes": ["The cut breaks 11.4 Tl–Te (3.44 Å) and 2.8 Pr–Te (3.20 Å) bonds per nm², for the two new faces together.", "The band edges leave out the 4f levels of Pr, which may really lie in the gap and set the ionisation energy or the affinity.", "The slab is bare and stoichiometric. A learned potential (PET-OMat) chose its cut and starting positions, from which r²SCAN+rVV10 relaxed it, with its middle held. A reconstruction may have been missed.", "The remaining notes are on the crystal's structure and ground state.", "Pr is calculated as trivalent, with its 4f electrons held in the core, so their moment and levels are left out. Its PAW file is pslibrary's, regenerated with an added f projector that was set by agreement with VASP.", "Without spin–orbit coupling, a narrow gap in r²SCAN+rVV10 of a compound of Sb, Te, Hg or Tl can be too wide as well as too narrow.", "With spin–orbit coupling a gap in r²SCAN+rVV10 is usually too narrow, so it needn't be nearer the real one than the gap without.", "The ground state's values with spin–orbit coupling are our DFT code's without it, plus the changes that VASP finds in r²SCAN, since our DFT code can't add it with our PAW files that hold 4f electrons in the core."], "caution": "The crystal's structure or ground state is in some doubt; see the notes after the results.", "values": {"surface_energy_J_per_m2": 0.43, "ionisation_energy_eV": 4.31, "electron_affinity_eV": 3.59, "ionisation_energy_hse06_eV": 4.36, "electron_affinity_hse06_eV": 3.4, "gap_at_face_eV": 0.72, "tensile_surface_stress_averaged_over_directions_N_per_m": 0.2, "outer_atoms_move_out_from_slab_middle_A": {"Te": -0.05}}, "structure": {"cell": {"a": 4.561, "c": 24.214}, "sites": [["Tl", "3a", 0, 0, 0], ["Pr", "3b", 0, 0, 0.5], ["Te", "6c", 0, 0, 0.2418]], "relaxed_in": "r²SCAN+rVV10", "starting_structure": "a calculated one from the Materials Project", "slab": {"atoms": 40, "thickness_A": 20.6, "surface_cell": {"a": 4.56, "b": 15.44, "gamma": 90.0}}}, "ground_state": {"method": "r²SCAN+rVV10", "program": "our DFT code", "energy_above_hull_meV_per_atom": 0, "magnetic_order_without_4f_moments": "none"}, "notes_on_the_results": {"notes": ["The values leave out spin–orbit coupling, which takes the crystal's gap from 0.72 to 0.62 eV, and can move both band edges.", "The remaining notes are on the crystal's structure and ground state.", "The ground state's band edges weren't searched for again with spin–orbit coupling, so its gap with that may be too wide."]}, "run_times": {"this_property": ["The learned potential PET-OMat, first guess at the structure, which DFT may not use (4 atoms): 7 s on 4 vCPUs (AMD EPYC).", "The learned potential PET-OMat, screening and relaxations of candidate slabs, 3 runs (at most 128 atoms): from 21 s (1 face) to 1.8 min (13 faces) on 16 vCPUs, summing to 2.7 min.", "Our DFT code, r²SCAN+rVV10 relaxation in a fixed cell (16 atoms, 15 k-points, cell with vacuum, 4 steps): 36 s on 4 vCPUs (Intel Xeon 6975P-C).", "Our DFT code, r²SCAN+rVV10 relaxation in a fixed cell (24 atoms, 15 k-points, cell with vacuum, 4 steps): 5 s on one H100 GPU.", "Our DFT code, r²SCAN+rVV10 relaxation in a fixed cell (20 atoms, 15 k-points, cell with vacuum, 6 steps): 14 s on 16 vCPUs (AMD EPYC).", "Our DFT code, r²SCAN+rVV10 single point, 3 runs (cell with vacuum): from 10 s (16 atoms, 28 k-points) to 30 s (24 atoms, 28 k-points) on 16 vCPUs, summing to 56 s.", "Our DFT code, r²SCAN+rVV10 single point, 2 runs: 15 s (4 atoms, 231 k-points) and 34 s (8 atoms, 140 k-points) on 4 vCPUs (Intel Xeon).", "Our DFT code, r²SCAN+rVV10 single point with band energies, 2 runs: 4 s (4 atoms, 196 k-points, bands at 1 k-point) and 2.3 min (24 atoms, 28 k-points, bands at 22 k-points, cell with vacuum) on 4 vCPUs.", "Our DFT code, HSE06 single point with band energies (4 atoms, 108 k-points, bands at 2 k-points): 35 s on 16 vCPUs (AMD EPYC).", "Our DFT code, r²SCAN+rVV10 single point with band energies (4 atoms, 108 k-points, bands at 1 k-point): 6 s on 4 vCPUs (AMD EPYC).", "Our DFT code, r²SCAN+rVV10 single point with band energies, 2 runs (bands at 18 k-points, cell with vacuum): 39 s (28 atoms, 21 k-points) and 89 s (40 atoms, 14 k-points) on 16 vCPUs (AMD EPYC).", "Our DFT code, r²SCAN+rVV10 single point, 3 runs: from 22 s (4 atoms, 238 k-points) to 46 s (20 atoms, 8 k-points, cell with vacuum) on 4 vCPUs (AMD EPYC), summing to 93 s.", "Our DFT code, r²SCAN+rVV10 single point, 4 runs (cell with vacuum): from 21 s (28 atoms, 21 k-points) to 37 s (40 atoms, 14 k-points) on 16 vCPUs (AMD EPYC), summing to 1.8 min.", "Our DFT code, HSE06 single point, 3 runs (cell with vacuum): from 8.3 min (16 atoms, 12 k-points) to 3.0 h (28 atoms, 8 k-points) on 16 vCPUs (AMD EPYC), summing to 3.4 h.", "Our DFT code, r²SCAN+rVV10 relaxation in a fixed cell, 3 runs (cell with vacuum, 5 steps): from 32 s (28 atoms, 15 k-points) to 59 s (40 atoms, 10 k-points) on 16 vCPUs (AMD EPYC), summing to 2.3 min.", "Together these used 58 vCPU-hours and 5 s of an H100.", "These runs were for 3 cuts of its faces together."]}}